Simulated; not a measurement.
{"formula": "Ni(SO4)2", "space_group": "R3", "property": "refractive index and optical absorption", "method": {"name": "r²SCAN+U by independent particles, moved to HSE06's gap, without excitons, local fields, phonons or spin–orbit coupling", "program": "dft", "known_error": "We have no test on magnets, and in our tests on 54 other crystals with direct gaps over 1.2 eV, it missed the refractive index measured below the gap by 3% on average."}, "notes": ["HSE06 can hold up moments and open a false gap in a compound that is really a metal, as many with one d electron or a mixed valence are.", "The onsets share the error of HSE06's gap. In our tests on 44 magnetic insulators of 3d metals, HSE06 missed the measured gap, mostly an edge of absorption, by 0.7 eV on average, and was usually too wide.", "Coordinates of k are in the reciprocal axes of the conventional cell.", "The remaining notes are on the crystal's structure and ground state.", "In our tests on oxides, the gap in r²SCAN with a U missed measured ones by 0.5 eV on average, and was about as often too wide as too narrow.", "r²SCAN+U can choose the wrong magnetic order, or give one to a crystal that really has none."], "caution": "Some of these results are doubtful; see the notes after them.", "values": {"refractive_index_at_long_wavelengths": 1.88, "electronic_permittivity": 3.53, "refractive_index_at_589_nm": 1.84, "refractive_index_at_589_nm_by_polarisation": {"across c": 1.82, "along c": 1.87}, "birefringence_at_long_wavelengths": 0.034, "birefringence_at_589_nm": 0.044, "abbe_number": null, "onset_of_direct_absorption_at_1_per_μm_eV": 1.65, "onset_above_band_gap_eV": 0.03, "onset_of_direct_absorption_at_10_per_μm_eV": 1.85, "direct_absorption_at_589_nm_per_μm": 14, "efficiency_of_an_ideal_solar_cell_0.5_μm_thick_by_direct_absorption_percent": 28.9}, "structure": {"cell": {"a": 8.254, "c": 22.818}, "sites": [["Ni", "3a", 0, 0, 0], ["Ni", "3a", 0, 0, 0.2023], ["Ni", "3a", 0, 0, 0.5119], ["S", "9b", -0.0022, 0.7113, 0.1068], ["S", "9b", 0.0337, 0.3664, 0.2698], ["O", "9b", 0.0063, 0.7968, 0.0507], ["O", "9b", 0.0509, 0.2178, 0.9456], ["O", "9b", 0.0903, 0.234, 0.56], ["O", "9b", 0.0883, 0.2298, 0.2534], ["O", "9b", 0.1447, 0.4698, 0.3226], ["O", "9b", 0.1642, 0.7311, 0.4359], ["O", "9b", 0.1889, 0.7561, 0.8191], ["O", "9b", 0.1865, 0.7432, 0.1231]], "relaxed_in": "r²SCAN+U (U = 2.4 eV on Ni)", "starting_structure": "a calculated one from the Materials Project"}, "ground_state": {"method": "r²SCAN+U", "program": "dft", "energy_above_hull_meV_per_atom": 165, "magnetic_order": "ferrimagnetic"}, "notes_on_the_results": {"notes": ["Every transition is moved up by 1.20 eV, which makes the least direct gap 1.63 eV, as in HSE06. That is also its band gap, to within 0.02 eV.", "The transition across r²SCAN+U's least direct gap, at a point near k = (0, 0, 1), is forbidden or nearly so: its Kane energy 2|p|²/m is under 0.01 eV. No transition at that point up to 3.0 eV higher has a mean Kane energy of 1 eV.", "The polarisations' onsets lie close together: their spread, from where one reaches 1 per μm to where all do, is 0.05 eV.", "Up to 9 eV, the mean ε₂, smoothed by 0.1 eV, has peaks of 3.0 at 2.0 eV, 1.9 at 3.5 eV, 0.75 at 5.5 eV and 0.78 at 7.6 eV.", "Light of 589 nm lies above the direct gap, so the index there is the real part of a complex one, which we haven't tested and which can change fast with the wavelength. The mean index doesn't rise from 656 nm to 486, where it is 2.36 and 1.53, so it has no Abbe number.", "Sunlight (AM1.5G) offers 24.9 mA/cm² above the band gap of 1.62 eV, of which a film 500 nm thick on a mirror, with no reflection at its front, absorbs 23.8. With only the radiative loss of a perfect absorber with that gap, a film's efficiency would be 28.9%. That is as uncertain as the absorption near the edge.", "The shift exceeds the gap that it corrects, so the strength of the absorption near the edge is uncertain. Where that absorption is strong, the index is uncertain too, even at long wavelengths. In a magnet one shift for all transitions is crude, and those within an ion's own shell, which colour many such crystals, are missing."]}, "run_times": {"this_property": ["HSE06 single point with band energies (33 atoms, 16 k-points, bands at 3 k-points, spin-polarised): 83 s on 16 vCPUs (AMD EPYC).", "r²SCAN+U single point with independent-particle optics (33 atoms, 98 k-points, 233 bands, k·p interpolation between the k-points, spin-polarised): 2.2 min on 16 vCPUs (Intel Xeon).", "r²SCAN+U single point with independent-particle optics (33 atoms, 98 k-points, 1 k-point for the optics, 53 empty bands, spin-polarised): 1.9 min on 16 vCPUs (Intel Xeon).", "Together these used 88 vCPU-minutes."]}}